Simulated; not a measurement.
{"formula": "TeO2", "space_group": "P4_12_12", "property": "a dopant's or impurity's charge states, levels and formation energy", "of": {"defect": "Pt on Te's site"}, "series": ["Guests on Te's site in TeO2 (P4_12_12)", "Pt on Te's site in different crystals"], "results": {"r²SCAN": {"method": {"name": "r²SCAN supercell at one k-point, searched from several starting structures in PBEsol, corrected for its size, and set against HSE06's band edges, with the energies of the states that are stable or nearly so from a larger supercell of 96 atoms", "program": "VASP 6.6.1 for the supercells and the alignment of the band edges, and our DFT code for the host's permittivities, gap in HSE06 and competing phases, with our own scripts for the search, the relaxations and the size correction", "known_error": "As it's run here, against 33 measured levels of 4d and 5d metals on a site (21 in Si or Ge), this method was 0.18 eV off on average, or 14% of the gap (35% at worst), and mostly too high, where guessing mid-gap is 26% off. Any that it didn't find in the gap (5) count as at its edge. That passed our mark. The tests of the method as it's run here weren't blind: the calculation, and our rules for which values count, were refined after results on those cases had been seen, though nothing was fitted to them. Formation energies were checked only for 8 interstitial 3d metals in Si, and were 0.43 eV (16%) from measured ones on average, and mostly too low.", "formation_energies": "They are VASP's, all lowered by 0.09 eV, which is our DFT code's difference from it on single points at a charge of −2, each with its own elements. That is because VASP's PAW files here are lighter. At a charge of +3 the shifted energy still lies about 0.25 eV above our DFT code's."}, "values": {"host_band_gap_in_HSE06_eV": 4.17, "stable_charges": null, "transition_levels": [{"charges": "+3/+2", "above_valence_band_eV": null, "below_conduction_band_eV": null}, {"charges": "+2/+1", "above_valence_band_eV": null, "below_conduction_band_eV": null}, {"charges": "+1/0", "above_valence_band_eV": 0.9, "below_conduction_band_eV": 3.27}, {"charges": "0/-1", "above_valence_band_eV": 1.42, "below_conduction_band_eV": 2.75}, {"charges": "-1/-2", "above_valence_band_eV": 1.81, "below_conduction_band_eV": 2.35}, {"charges": "-2/-4", "above_valence_band_eV": 3.43, "below_conduction_band_eV": 0.74}], "formation_energy_with_fermi_level_at_valence_band_top_eV": {"+3": null, "+2": null, "+1": 1.93, "0": 2.82, "-1": 4.24, "-2": 6.05, "-3": 9.79, "-4": 12.91}, "formation_energy_with_fermi_level_in_mid_gap_eV": 1.89, "growth_for_these_energies": {"favours_the_defect": "most", "chemical_potentials_from_elements_at_0_K_eV": {"Pt": 0.0, "Te": -0.97}, "in_equilibrium_with": ["O₂ gas at 1000 K and 1 bar", "elemental Pt"]}, "unpaired_electrons": {"+3": 1, "+2": 0, "+1": 1, "0": 2, "-1": 1, "-2": 0, "-4": 0}}, "bader_charges": {"method": "Bader's partition of r²SCAN's density in our DFT code, on VASP's structures and spins, in units of e. They are usually much smaller than formal charges.", "by_the_cell's_charge": {"+4": {"guest": 1.57, "atom_that_it_replaces": 2.48, "nearest_neighbours": [{"element": "O", "count": 5, "mean_charge": -0.69, "in_the_perfect_crystal": -1.24}]}, "+3": {"guest": 1.52, "atom_that_it_replaces": 2.48, "nearest_neighbours": [{"element": "O", "count": 5, "mean_charge": -0.68, "in_the_perfect_crystal": -1.24}]}, "+1": {"guest": 1.52, "atom_that_it_replaces": 2.48, "nearest_neighbours": [{"element": "O", "count": 4, "mean_charge": -0.96, "in_the_perfect_crystal": -1.24}]}, "0": {"guest": 1.4, "atom_that_it_replaces": 2.48, "nearest_neighbours": [{"element": "O", "count": 4, "mean_charge": -1.01, "in_the_perfect_crystal": -1.24}]}, "−1": {"guest": 1.2, "atom_that_it_replaces": 2.48, "nearest_neighbours": [{"element": "O", "count": 4, "mean_charge": -1.09, "in_the_perfect_crystal": -1.24}]}, "−2": {"guest": 0.9, "atom_that_it_replaces": 2.48, "nearest_neighbours": [{"element": "O", "count": 4, "mean_charge": -1.14, "in_the_perfect_crystal": -1.24}]}, "−4": {"guest": 0.54, "atom_that_it_replaces": 2.48, "nearest_neighbours": [{"element": "Te", "count": 1, "mean_charge": 1.69, "in_the_perfect_crystal": 2.48}, {"element": "O", "count": 3, "mean_charge": -1.18, "in_the_perfect_crystal": -1.24}]}}}, "second_code": {"method": "Our DFT code repeated the stable states in r²SCAN as single points on VASP's structures and spins, with its own PAW files and its own energies of the elements. It then searched each for a lower electronic state, with the spin free and the atoms held. The structures, the band edges, any change in a larger supercell and any hydrogen-like estimate are taken from the first calculation, so those aren't checked.", "levels_above_valence_band": {"(+1/0)": {"VASP_eV": 0.9, "dft_eV": 0.92, "difference_as_percent_of_the_gap": 0.6}, "(0/−1)": {"VASP_eV": 1.42, "dft_eV": 1.46, "difference_as_percent_of_the_gap": 1.1}, "(−1/−2)": {"VASP_eV": 1.81, "dft_eV": 1.84, "difference_as_percent_of_the_gap": 0.6}, "(−2/−4)": {"VASP_eV": 3.43, "dft_eV": 3.45, "difference_as_percent_of_the_gap": 0.6}}, "formation_energy_from_the_elements_in_mid_gap": {"VASP_eV": 2.95, "dft_eV": 2.86, "difference_as_percent": -3.0}, "search_by_charge": {"+4": "It found no state more than 0.05 eV lower.", "+3": "It found no state more than 0.05 eV lower.", "+1": "It found no state more than 0.05 eV lower.", "0": "It found no state more than 0.05 eV lower.", "−1": "It found no state more than 0.05 eV lower.", "−2": "It found no state more than 0.05 eV lower.", "−4": "It found no state more than 0.05 eV lower."}}, "g0w0": {"method": "Our DFT code ran G₀W₀ from r²SCAN, without spin–orbit coupling, on the host's own cell, with a k-mesh of 3×3×2, and on the defect's closed shells, with the supercell's 48 sites and one k-point. A closed shell's quasiparticle gives the level with the atoms held, and our own code corrects that for the cell's size, taking its charge as a point. VASP's energy of the relaxation that follows is added where an electron leaves, and subtracted where one arrives. A level that takes several electrons at once is the mean of its steps. These levels weren't converged in the cell's size or checked against measurements, and a d or f level can depend strongly on the functional from which G₀W₀ starts.", "host's_gap_eV": 4.62, "levels": {"(−1/−2)": {"r²SCAN's_level_as_percent_of_HSE06's_gap": 44, "G₀W₀'s_level_above_its_valence_band_eV": 1.9, "as_percent_of_its_gap": 41, "steps": [{"from_charge": -2, "to_charge": -1, "G₀W₀'s_level_with_the_atoms_held_eV": 1.19, "r²SCAN's_relaxation_energy_eV": 0.72, "change_in_a_larger_supercell_eV": -0.01}]}, "(−2/−4)": {"r²SCAN's_level_as_percent_of_HSE06's_gap": 82, "G₀W₀'s_level_above_its_valence_band_eV": 3.68, "as_percent_of_its_gap": 80, "steps": [{"from_charge": -2, "to_charge": -3, "G₀W₀'s_level_with_the_atoms_held_eV": 4.8, "r²SCAN's_relaxation_energy_eV": 0.93, "change_in_a_larger_supercell_eV": 0.26}, {"from_charge": -4, "to_charge": -3, "G₀W₀'s_level_with_the_atoms_held_eV": 1.63, "r²SCAN's_relaxation_energy_eV": 0.74, "change_in_a_larger_supercell_eV": 0.86}]}}}}, "HSE06": {"method": {"name": "HSE06 supercell at one k-point, with the atoms relaxed from where r²SCAN left them after a search in PBEsol, and from its own state with a further hole, and corrected for its size, with r²SCAN's changes of energy in a larger supercell of 96 atoms", "program": "Our DFT code, after the semilocal runs in VASP 6.6.1, with our own scripts for the search, the relaxations and the size correction", "known_error": "As it's run here, against 33 measured levels of 4d and 5d metals on a site (21 in Si or Ge), this method was 0.12 eV off on average, or 10% of the gap (32% at worst), and mostly too high, where guessing mid-gap is 26% off. Any that it didn't find in the gap (6) count as at its edge. That passed our mark. The tests of the method as it's run here weren't blind: the calculation, and our rules for which values count, were refined after results on those cases had been seen, though nothing was fitted to them."}, "values": {"host_band_gap_eV": 4.2, "stable_charges": null, "transition_levels": [{"charges": "+3/+1", "above_valence_band_eV": null, "below_conduction_band_eV": null}, {"charges": "+1/0", "above_valence_band_eV": 0.56, "below_conduction_band_eV": 3.64}, {"charges": "0/-1", "above_valence_band_eV": 1.1, "below_conduction_band_eV": 3.1}, {"charges": "-1/-2", "above_valence_band_eV": 1.61, "below_conduction_band_eV": 2.58}, {"charges": "-2/-4", "above_valence_band_eV": 3.35, "below_conduction_band_eV": 0.85}], "capture_of_a_carrier": {"charge_before": -1, "captures": "electron", "zero_phonon_line_eV": 2.58, "relaxation_energy_eV": 1.24, "mean_phonon_energy_meV": 55, "huang_rhys_factor": 22.6, "classical_barrier_to_nonradiative_capture_eV": 0.36, "emission_peak_if_radiative_eV": 1.34, "emission_width_at_300_K_eV": 0.69}}}, "DD-RSH-CAM": {"method": {"name": "DD-RSH-CAM supercell at one k-point, with the atoms relaxed from where r²SCAN left them after a search in PBEsol, and corrected for its size, with r²SCAN's changes of energy in a larger supercell of 96 atoms", "program": "Our DFT code, after the semilocal runs in VASP 6.6.1, with our own scripts for the search, the relaxations and the size correction", "known_error": "As it's run here, against 31 measured levels of 4d and 5d metals on a site (21 in Si or Ge), this method was 0.17 eV off on average, or 13% of the gap (32% at worst), and mostly too high, where guessing mid-gap is 25% off. Any that it didn't find in the gap (6) count as at its edge. That passed our mark. It gave no value for 2 more. The tests of the method as it's run here weren't blind: the calculation, and our rules for which values count, were refined after results on those cases had been seen, though nothing was fitted to them."}, "values": {"host_band_gap_eV": 4.97, "stable_charges": null, "transition_levels": [{"charges": "+3/0", "above_valence_band_eV": null, "below_conduction_band_eV": null}, {"charges": "0/-1", "above_valence_band_eV": 1.29, "below_conduction_band_eV": 3.68}, {"charges": "-1/-2", "above_valence_band_eV": 1.97, "below_conduction_band_eV": 3.0}, {"charges": "-2/-4", "above_valence_band_eV": 3.74, "below_conduction_band_eV": 1.23}], "capture_of_a_carrier": {"charge_before": -1, "captures": "electron", "zero_phonon_line_eV": 3.0, "relaxation_energy_eV": 1.3, "mean_phonon_energy_meV": 58, "huang_rhys_factor": 22.3, "classical_barrier_to_nonradiative_capture_eV": 0.55, "emission_peak_if_radiative_eV": 1.69, "emission_width_at_300_K_eV": 0.72}}}}, "formation_energy_from_the_elements_in_mid_gap": {"about": "The guest comes from its element at 0 K, and any atom that it replaces returns to its own, so no compound limits their chemical potentials. The Fermi level is in the middle of HSE06's gap, and each method has its own lowest charge there. The elements have r²SCAN's structures and magnetic orders in each method, but for weak moments and moves worth under 0.05 eV, and any change that r²SCAN found in a larger supercell is added in each, unless the notes on HSE06 say otherwise. Unless it's noted otherwise, the r²SCAN and rev-vdW-DF2 values are VASP's, shifted by our DFT code's difference from it on single points in r²SCAN. The HSE06 value comes from the same code and supercells as its levels, with no dispersion forces. The rev-vdW-DF2 value comes from single points in VASP on r²SCAN's structures and spins, at each charge within 0.5 eV of the lowest in r²SCAN. HSE06's and rev-vdW-DF2's formation energies haven't been checked against measurements.", "r²SCAN": {"program": "VASP, shifted towards our DFT code", "charge": -2, "energy_eV": 2.86}, "HSE06": {"no_value": "It isn't settled in this method."}, "rev-vdW-DF2": {"program": "VASP, shifted towards our DFT code", "charge": -2, "energy_eV": 2.86}, "agreement": {"on_the_sign": "they agree", "spread_eV": 0.0, "spread_as_percent_of_the_mean_size": 0}}, "explaining_quantities": {"about": "These are for the first supercell, and the charges that came out stable, except those whose energy is only an estimate. Each functional relaxes from the last one's structure, and stops once it's predicted to gain under 8 meV more (16 in r²SCAN, after its first step), so distances may be a few hundredths of an Å off its own minimum, or still the last one's. One k-point can split bonds that should be equal, by as much as 6% for a soft centre in a narrow gap, and so a splitting of that size doesn't show a real distortion. A guest's move off its site may be false too. Orbitals are Kohn–Sham ones at the supercell's one k-point, which misses the band edges, and count from that functional's own valence-band top with no correction for the cell's charge, so they aren't transition levels. The nearest atoms needn't all be bonded.", "host_band_edges_on_r²SCAN's_structure_with_the_mean_potentials_aligned": {"r²SCAN": {"valence_band_top_eV": 0.0, "conduction_band_bottom_eV": 3.41}, "HSE06": {"valence_band_top_eV": -0.56, "conduction_band_bottom_eV": 3.61}}, "host_static_permittivity_in_r²SCAN_principal_values": [19.5, 19.5, 24.2], "r²SCAN": {"moments_and_shares": "within VASP's atomic spheres", "nearest_atoms_of_the_replaced_atom_Å": {"O": [1.88, 1.88, 2.12, 2.12]}, "by_charge": {"+4": {"is_settled": false, "nearest_atoms_Å": {"O": [1.91, 1.96, 1.96, 2.02, 2.23]}, "guest_off_its_site_Å": 0.74, "largest_move_of_a_host_atom_Å": 1.18, "the_cell's_moment_μB": 2, "moment_on_the_guest_μB": 0.09, "highest_filled_orbital": {"eV": 0.05, "percent_on_the_guest": 3}, "lowest_empty_orbital": {"eV": 0.29, "percent_on_the_guest": 4}}, "+3": {"is_settled": false, "nearest_atoms_Å": {"O": [1.92, 1.96, 1.98, 2.01, 2.29]}, "guest_off_its_site_Å": 0.79, "largest_move_of_a_host_atom_Å": 1.25, "the_cell's_moment_μB": 1, "moment_on_the_guest_μB": 0.04, "highest_filled_orbital": {"eV": -0.03, "percent_on_the_guest": 4}, "lowest_empty_orbital": {"eV": 0.58, "percent_on_the_guest": 12}}, "+1": {"is_settled": false, "nearest_atoms_Å": {"O": [1.84, 1.84, 2.02, 2.02]}, "guest_off_its_site_Å": 0.42, "largest_move_of_a_host_atom_Å": 0.45, "the_cell's_moment_μB": 1, "moment_on_the_guest_μB": 0.43, "highest_filled_orbital": {"eV": 0.1, "percent_on_the_guest": 7}, "lowest_empty_orbital": {"eV": 0.6, "percent_on_the_guest": 33}}, "0": {"is_settled": false, "nearest_atoms_Å": {"O": [1.86, 1.88, 2.03, 2.03]}, "guest_off_its_site_Å": 0.5, "largest_move_of_a_host_atom_Å": 0.49, "the_cell's_moment_μB": 2, "moment_on_the_guest_μB": 0.82, "highest_filled_orbital": {"eV": 0.38, "percent_on_the_guest": 29}, "lowest_empty_orbital": {"eV": 1.19, "percent_on_the_guest": 47}}, "-1": {"is_settled": false, "nearest_atoms_Å": {"O": [1.97, 1.97, 2.04, 2.04]}, "guest_off_its_site_Å": 0.46, "largest_move_of_a_host_atom_Å": 0.44, "the_cell's_moment_μB": 1, "moment_on_the_guest_μB": 0.51, "highest_filled_orbital": {"eV": 0.72, "percent_on_the_guest": 48}, "lowest_empty_orbital": {"eV": 1.57, "percent_on_the_guest": 57}}, "-2": {"is_settled": false, "nearest_atoms_Å": {"O": [2.04, 2.04, 2.05, 2.05]}, "guest_off_its_site_Å": 0.62, "largest_move_of_a_host_atom_Å": 0.57, "the_cell's_moment_μB": 0, "highest_filled_orbital": {"eV": 0.89, "percent_on_the_guest": 56}, "lowest_empty_orbital": {"eV": 3.13, "percent_on_the_guest": 41}}, "-4": {"is_settled": false, "nearest_atoms_Å": {"O": [2.07, 2.09, 2.1], "Te": [2.51]}, "guest_off_its_site_Å": 0.29, "largest_move_of_a_host_atom_Å": 1.53, "the_cell's_moment_μB": 0, "highest_filled_orbital": {"eV": 1.0, "percent_on_the_guest": 70}, "lowest_empty_orbital": {"eV": 2.76, "percent_on_the_guest": 43}}}}, "HSE06": {"moments_and_shares": "Hirshfeld's and Voronoi's, in our DFT code", "nearest_atoms_of_the_replaced_atom_Å": {"O": [1.87, 1.87, 2.11, 2.11]}, "by_charge": {"+4": {"is_settled": false, "nearest_atoms_Å": {"O": [1.89, 1.93, 1.98, 2.0, 2.23]}, "guest_off_its_site_Å": 0.84, "largest_move_of_a_host_atom_Å": 1.17, "the_cell's_moment_μB": 2, "moment_on_the_guest_μB": 0.0, "highest_filled_orbital": {"eV": 0.05, "percent_on_the_guest": 1}, "lowest_empty_orbital": {"eV": 1.09, "percent_on_the_guest": 1}}, "+3": {"is_settled": false, "nearest_atoms_Å": {"O": [1.89, 1.93, 1.98, 2.0, 2.26]}, "guest_off_its_site_Å": 0.86, "largest_move_of_a_host_atom_Å": 1.19, "the_cell's_moment_μB": 1, "moment_on_the_guest_μB": 0.0, "highest_filled_orbital": {"eV": 0.01, "percent_on_the_guest": 1}, "lowest_empty_orbital": {"eV": 1.92, "percent_on_the_guest": 16}}, "+1": {"is_settled": false, "nearest_atoms_Å": {"O": [1.78, 1.78, 2.0, 2.0]}, "guest_off_its_site_Å": 0.36, "largest_move_of_a_host_atom_Å": 0.42, "the_cell's_moment_μB": 1, "moment_on_the_guest_μB": 0.43, "highest_filled_orbital": {"eV": 0.01, "percent_on_the_guest": 1}, "lowest_empty_orbital": {"eV": 1.33, "percent_on_the_guest": 34}}, "0": {"is_settled": false, "nearest_atoms_Å": {"O": [1.83, 1.85, 2.01, 2.01]}, "guest_off_its_site_Å": 0.51, "largest_move_of_a_host_atom_Å": 0.47, "the_cell's_moment_μB": 2, "moment_on_the_guest_μB": 0.88, "highest_filled_orbital": {"eV": 0.25, "percent_on_the_guest": 17}, "lowest_empty_orbital": {"eV": 2.16, "percent_on_the_guest": 40}}, "-1": {"is_settled": false, "nearest_atoms_Å": {"O": [1.95, 1.95, 2.02, 2.02]}, "guest_off_its_site_Å": 0.44, "largest_move_of_a_host_atom_Å": 0.41, "the_cell's_moment_μB": 1, "moment_on_the_guest_μB": 0.57, "highest_filled_orbital": {"eV": 0.34, "percent_on_the_guest": 23}, "lowest_empty_orbital": {"eV": 2.47, "percent_on_the_guest": 53}}, "-2": {"is_settled": false, "nearest_atoms_Å": {"O": [2.02, 2.02, 2.03, 2.03]}, "guest_off_its_site_Å": 0.61, "largest_move_of_a_host_atom_Å": 0.56, "the_cell's_moment_μB": 0, "highest_filled_orbital": {"eV": 0.63, "percent_on_the_guest": 40}, "lowest_empty_orbital": {"eV": 4.08, "percent_on_the_guest": 15}}, "-4": {"is_settled": false, "nearest_atoms_Å": {"O": [2.05, 2.06, 2.07], "Te": [2.49]}, "guest_off_its_site_Å": 0.3, "largest_move_of_a_host_atom_Å": 1.55, "the_cell's_moment_μB": 0, "highest_filled_orbital": {"eV": 0.67, "percent_on_the_guest": 53}, "lowest_empty_orbital": {"eV": 3.71, "percent_on_the_guest": 25}}}}, "DD-RSH-CAM": {"moments_and_shares": "Hirshfeld's and Voronoi's, in our DFT code", "nearest_atoms_of_the_replaced_atom_Å": {"O": [1.85, 1.85, 2.09, 2.09]}, "by_charge": {"+4": {"is_settled": false, "nearest_atoms_Å": {"O": [1.88, 1.91, 1.96, 1.97, 2.22]}, "guest_off_its_site_Å": 0.89, "largest_move_of_a_host_atom_Å": 1.22, "the_cell's_moment_μB": 2, "moment_on_the_guest_μB": -0.04, "highest_filled_orbital": {"eV": 0.02, "percent_on_the_guest": 1}, "lowest_empty_orbital": {"eV": 1.87, "percent_on_the_guest": 0}}, "+3": {"is_settled": false, "nearest_atoms_Å": {"O": [1.88, 1.91, 1.96, 1.97, 2.25]}, "guest_off_its_site_Å": 0.92, "largest_move_of_a_host_atom_Å": 1.23, "the_cell's_moment_μB": 1, "moment_on_the_guest_μB": -0.04, "highest_filled_orbital": {"eV": -0.01, "percent_on_the_guest": 0}, "lowest_empty_orbital": {"eV": 2.98, "percent_on_the_guest": 38}}, "0": {"is_settled": false, "nearest_atoms_Å": {"O": [1.81, 1.83, 2.0, 2.01]}, "guest_off_its_site_Å": 0.49, "largest_move_of_a_host_atom_Å": 0.49, "the_cell's_moment_μB": 2, "moment_on_the_guest_μB": 0.85, "highest_filled_orbital": {"eV": 0.05, "percent_on_the_guest": 8}, "lowest_empty_orbital": {"eV": 3.11, "percent_on_the_guest": 37}}, "-1": {"is_settled": false, "nearest_atoms_Å": {"O": [1.94, 1.94, 2.0, 2.0]}, "guest_off_its_site_Å": 0.42, "largest_move_of_a_host_atom_Å": 0.41, "the_cell's_moment_μB": 1, "moment_on_the_guest_μB": 0.58, "highest_filled_orbital": {"eV": 0.09, "percent_on_the_guest": 12}, "lowest_empty_orbital": {"eV": 3.38, "percent_on_the_guest": 54}}, "-2": {"is_settled": false, "nearest_atoms_Å": {"O": [2.01, 2.01, 2.03, 2.03]}, "guest_off_its_site_Å": 0.58, "largest_move_of_a_host_atom_Å": 0.58, "the_cell's_moment_μB": 0, "highest_filled_orbital": {"eV": 0.41, "percent_on_the_guest": 29}, "lowest_empty_orbital": {"eV": 4.91, "percent_on_the_guest": 11}}, "-4": {"is_settled": false, "nearest_atoms_Å": {"O": [2.04, 2.05, 2.07], "Te": [2.5]}, "guest_off_its_site_Å": 0.32, "largest_move_of_a_host_atom_Å": 1.57, "the_cell's_moment_μB": 0, "highest_filled_orbital": {"eV": 0.37, "percent_on_the_guest": 46}, "lowest_empty_orbital": {"eV": 4.48, "percent_on_the_guest": 17}}}}}, "structure": {"host": {"relaxed_in": "r²SCAN", "relaxed_by": "our DFT code", "cell": {"a": 4.844, "c": 7.703}, "sites": [["Te", "4a", 0.0299, 0.0299, 0], ["O", "8b", 0.1388, 0.2619, 0.1841]], "starting_structure": "a measured one from the Crystallography Open Database"}, "defect_in_r²SCAN": {"supercell_vectors_Å": [[-9.689, 0.0, 0.0], [0.0, -9.689, 0.0], [-4.844, -4.844, 7.703]], "the_16_nearest_atoms_from_the_guest_by_charge_Å": {"+4, not settled": [["O", 0.42, 1.38, 1.25], ["O", 0.24, 1.0, -1.66], ["O", 1.6, -1.13, 0.0], ["O", -0.77, -0.81, 1.68], ["O", -0.88, 1.65, -1.22], ["O", -3.0, -1.06, -0.19], ["Te", -0.06, 0.07, 3.25], ["O", -0.63, -1.38, -3.1], ["Te", 2.42, -2.33, 1.24], ["O", -1.2, -3.25, -1.17], ["Te", 2.31, 2.56, 1.3], ["Te", -2.63, -2.34, 1.12], ["O", 0.78, -3.6, 0.8], ["O", 1.52, -1.89, 2.93], ["Te", -2.62, 2.59, 1.17], ["O", 1.63, 3.58, -0.15]], "+3, not settled": [["O", 0.46, 1.43, 1.2], ["O", 1.66, -1.04, -0.05], ["O", 0.18, 1.03, -1.69], ["O", -0.74, -0.74, 1.72], ["O", -0.92, 1.65, -1.29], ["O", -2.96, -0.95, -0.18], ["Te", -0.03, 0.23, 3.23], ["O", -1.08, -2.95, -1.16], ["O", -0.53, -1.25, -3.15], ["Te", 2.46, -2.28, 1.17], ["Te", -2.6, -2.28, 1.11], ["O", 0.82, -3.51, 0.76], ["O", 1.57, -1.81, 2.86], ["Te", 2.36, 2.66, 1.22], ["Te", -2.57, 2.69, 1.14], ["O", 3.69, -0.61, 1.62]], "+1, not settled": [["O", 0.05, 0.59, 1.74], ["O", 0.61, 0.08, -1.74], ["O", -1.43, 1.37, -0.41], ["O", 1.36, -1.44, 0.4], ["O", -1.11, -1.88, -2.49], ["O", -1.93, -1.11, 2.52], ["O", 1.21, 3.17, 0.64], ["O", 3.18, 1.22, -0.64], ["Te", 2.18, 1.91, -2.05], ["Te", 1.91, 2.19, 2.06], ["Te", 1.79, -2.61, 1.84], ["Te", -2.61, 1.8, -1.84], ["Te", -0.56, -0.64, -3.76], ["Te", -0.66, -0.56, 3.75], ["O", 0.64, -2.09, 3.25], ["O", -2.08, 0.67, -3.26]], "0, not settled": [["O", -0.05, 0.55, 1.78], ["O", 0.6, 0.0, -1.78], ["O", -1.45, 1.35, -0.42], ["O", 1.34, -1.47, 0.41], ["O", -1.18, -1.9, -2.52], ["O", 3.13, 1.14, -0.63], ["O", 1.14, 3.13, 0.63], ["O", -1.97, -1.17, 2.57], ["Te", 2.1, 1.82, -2.04], ["Te", 1.83, 2.12, 2.05], ["Te", 1.75, -2.66, 1.84], ["Te", -2.65, 1.76, -1.83], ["Te", -0.61, -0.66, -3.79], ["Te", -0.69, -0.62, 3.8], ["O", 0.6, -2.18, 3.26], ["O", -2.17, 0.63, -3.26]], "-1, not settled": [["O", 0.09, 0.72, 1.83], ["O", 0.71, 0.1, -1.83], ["O", 1.36, -1.46, 0.42], ["O", -1.46, 1.36, -0.42], ["O", -1.85, -1.13, 2.51], ["O", -1.13, -1.86, -2.51], ["Te", 1.73, 2.03, 2.03], ["Te", 2.03, 1.73, -2.03], ["O", 3.14, 1.13, -0.63], ["O", 1.13, 3.15, 0.63], ["Te", 1.78, -2.62, 1.85], ["Te", -2.62, 1.78, -1.85], ["Te", -0.65, -0.6, 3.85], ["Te", -0.6, -0.65, -3.85], ["O", -1.64, -3.6, -0.53], ["O", -3.6, -1.64, 0.53]], "-2, not settled": [["O", 0.67, -0.17, -1.91], ["O", -0.17, 0.68, 1.92], ["O", -1.52, 1.29, -0.44], ["O", 1.29, -1.52, 0.44], ["Te", 1.46, 1.83, 1.99], ["Te", 1.83, 1.46, -1.99], ["O", 3.07, 0.95, -0.66], ["O", 0.96, 3.07, 0.65], ["O", -1.97, -1.27, 2.56], ["O", -1.26, -1.99, -2.57], ["Te", -2.71, 1.67, -1.86], ["Te", 1.68, -2.72, 1.85], ["O", -2.28, 0.56, -3.3], ["O", -1.18, 3.01, -2.44], ["O", 0.57, -2.28, 3.31], ["Te", -0.77, -0.72, 3.92]], "-4, not settled": [["O", 1.7, -1.07, 0.48], ["O", 1.09, 0.81, -1.59], ["O", -1.38, 1.54, -0.36], ["Te", -1.5, -1.47, 1.38], ["O", 0.32, 1.52, 2.27], ["O", -0.86, -1.18, -2.62], ["O", -1.19, -2.99, -0.63], ["O", -3.17, -0.96, 0.62], ["O", -1.68, -0.25, 2.92], ["O", 0.83, -1.52, 3.15], ["Te", 2.16, -2.15, 2.0], ["Te", 2.26, 2.28, -1.85], ["Te", 2.35, -2.37, -1.65], ["Te", -2.42, 2.27, -1.74], ["O", 0.59, -3.47, 1.41], ["Te", 1.89, 2.52, 2.24]]}}}, "notes": {"on all the methods": ["Charges from +4 to −4 were calculated, in a supercell of 48 atoms whose images lie 9.7 Å apart. There, at one mean-value k-point, away from Γ, VASP relaxed 143 defect structures with PBEsol, and then, with r²SCAN, the best at each charge that the defect held. A relaxation stops, often at its first step in the second functional, once it is predicted to gain under 4 meV more in the first or 8 meV in the second (16 after its first step), and that gain is counted. One that runs out of steps may have up to 50 meV left. The size correction (after Kumagai and Oba) uses a static permittivity of 19 to 24 by axis. Of the structures in PBEsol, 88 began from random distortions, at charges of +3, +2, +1, 0, −1, −2, −3 and −4, and seven of these came to no usable end. Where PBEsol left other forms near the best there, the lowest few were relaxed in r²SCAN too. Last, ten in PBEsol began from the best structure of a nearby charge. That stage, with its finds carried to nearby charges, lowered the first supercell's own state by 1.38 eV at −4. Since the first supercell's size can decide between close structures, one more of them, at a charge of −3, was relaxed in r²SCAN in a larger one too. No clearly lower state came of that. Afterwards the best structure was relaxed again in r²SCAN with another net moment: 2 μB at +4. Such starting structures were picked by the spins that a hybrid or a second code had found in a first pass, by close d orbitals, or by the next charge's new spin. That gave a lower state, in the first supercell by 0.62 eV at +4 (from 0 to 2 μB).", "An electron that might trap itself beside it wasn't sought.", "At a charge of −4 the larger supercell changed the energy by far more than is usual, so the two cells may have relaxed to different structures, and the energies and levels there are less sure.", "Only the nearest neighbours are listed, so longer bonds may be left out.", "Every value leaves out spin–orbit coupling, which in r²SCAN narrows the host's gap by 0.09 eV (3%). It is strong in the 5d shell of Pt, so any level or spin that involves that shell is less sure.", "The host was relaxed with its symmetry kept. On a coarser k-mesh that both codes took, VASP's gap with the supercell's PAW files differs from our DFT code's in HSE06 by +0.014 eV (+0.3%), and in DD-RSH-CAM by −0.061 eV (−1.2%). The conduction-band bottom is set by our DFT code's gap, so depths below it from VASP's cells would change by as much against VASP's own.", "DD-RSH-CAM's share of exact exchange comes from the electronic permittivity in r²SCAN, and wasn't made self-consistent. Fitted to the screening in the random-phase approximation on r²SCAN's bands, its inverse range is 1.34 Å⁻¹.", "The search can still miss a lower structure. In 91 settled defects of a random sample, twelve further random starting structures at each charge that they held lowered the least energy at some Fermi level by over 0.1 eV in 11, in r²SCAN's first supercell. The median of those falls was 0.4 eV (17% of the gap), and the largest 1.9 eV. Counting unstable charges too, 27 of 424 states fell by over 0.1 eV. This record's values include no such further random structures.", "To scale any error here, 0.1 eV is 2.4% of this crystal's gap in HSE06. The tests and other runs of ours that the methods' notes cite mostly used earlier builds of the programs."], "on r²SCAN": ["Aligned by the mean electrostatic potential, HSE06's valence-band top lies 0.56 eV below r²SCAN's, and its conduction-band bottom 0.20 eV above r²SCAN's, whose gap is 3.41 eV with the supercell's settings. Unless it is said below, a deep level stays put while those edges move, so its depth changes by that edge's shift.", "With r²SCAN, VASP also relaxed the states that are stable or nearly so in a larger supercell, of 96 atoms whose images lie 12.4 Å apart, and corrected them likewise. That changed their energies by −0.14 eV at +4, +0.10 eV at +3, +0.24 eV at +2, +0.14 eV at +1, +0.06 eV at 0, −0.01 eV at −1, −0.02 eV at −2, +0.24 eV at −3 and +1.10 eV at −4. The results include those changes, while the structures and the relaxation that follows a capture are the first cell's. Any other charge takes the change of the nearest one that was repeated. Counting from the valence-band top, the first cell alone gave (+3/+1) at 0.25 eV; (+1/0) at 0.97 eV; (0/−1) at 1.48 eV; (−1/−2) at 1.82 eV; (−2/−4) at 2.87 eV. Not all of that is settled. A still larger cell might move (+4/+3) and (−2/−4) by up to as much again, either way.", "The level (−2/−4) takes more than one electron at once (negative U), and there the charge −3 lies 0.31 eV higher. At a charge of +4 the hole has a wide orbital made of the band's own states, so that hole's energy is counted from the valence-band top, and moves with it from r²SCAN to HSE06.", "At a charge of 0, with two unpaired electrons and 87% of the atoms' spin on one Pt and two O, it has 4 O at 1.86 to 2.03 Å, where Te had 4 O at 1.88 to 2.13 Å, and lies 0.5 Å off the site. At a charge of −1, with one unpaired electron and 55% of the atoms' spin on one Pt, it has 4 O at 1.97 to 2.04 Å, where Te had 4 O at 1.88 to 2.13 Å, and lies 0.5 Å off the site. At a charge of +1, with one unpaired electron and 91% of the atoms' spin on one Pt and two O, it has 4 O at 1.84 to 2.02 Å, where Te had 4 O at 1.88 to 2.13 Å, and lies 0.4 Å off the site. At a charge of −2, it has 4 O at 2.04 Å, where Te had 4 O at 1.88 to 2.13 Å, and lies 0.6 Å off the site. At a charge of +3, with one unpaired electron and 83% of the atoms' spin on two O, it has 5 O at 1.92 to 2.29 Å, where Te had 4 O at 1.88 to 2.13 Å, and lies 0.8 Å off the site, and one O atom has moved 1.2 Å off its site, and two O have formed a bond of 1.33 Å.", "Of that relaxation, 0.46 eV is the correction for the cell's size, mostly for the ions' polarisation beyond it. The motion and its forces are only those within the cell. By the forces that set off that motion, the phonons' mean energy is 48 meV, and so the Huang–Rhys factor is 24. That makes the band 0.56 eV wide at half its height in the cold, and 0.65 eV at 300 K. The two states' parabolas cross 0.31 eV up, which is the classical barrier to capture without light. Any error in HSE06's gap passes into these energies. Stiff modes rule the phonons' mean energy, so the Huang–Rhys factor is a lower bound. This isn't the light of a transition within Pt's own d or f shells, which wasn't calculated. The electron is taken from its band's edge, though by this method it first traps itself in this crystal, by 0.48 eV, which would lower the zero-phonon line by as much. In our tests of an earlier version of this method in GaN, emission peaks were 0.15 to 0.9 eV too low, or 4 to 26% of its gap.", "At a charge of +4 at least one starting structure didn't settle, or moved atoms too far out for this cell, and is left out. Where Pt has a partly filled d or f shell, its levels are less sure, since r²SCAN misplaces such a shell. At a charge of +3 the search's last stage found a form 0.3 eV lower in PBEsol. It isn't counted, since it moved atoms too far out for this cell, may have distorted the crystal as a whole, or didn't settle in r²SCAN, so such a state isn't ruled out, and the energy and levels at that charge may be off by as much. The search stops at a charge of −4, though the defect may have room for more electrons. So a level may be missing, and the formation energy too high where the Fermi level is high.", "At a charge of +4 the last hole lies on the host, is repelled by the defect, and is bound by less than the valence-band top moves from r²SCAN to HSE06, so that charge isn't counted. The closed shell at a charge of +2 came out unstable beside a stable open one, from whose structure it may not have been started. So a lower form or spin of it may have been missed, and its energy and levels aren't settled. At a charge of +3 a lower form was found that couldn't be counted, so its energy and levels aren't settled. Whether a charge more positive than +3 is stable isn't known, since that turns on an energy that this method can't give.", "These numbers aren't settled, and are only for information. The charges that came out stable are +4, +3, +1, 0, −1, −2 and −4. With the Fermi level at the valence-band top, the formation energy came out at 1.24 eV at a charge of +4, 1.40 eV at +3 and 1.94 eV at +2. Counted from the valence-band top, the runs put the level (+4/+3) at 0.15 eV and the level (+3/+1) at 0.26 eV.", "O₂ is taken as no richer than at 1000 K and 1 bar, and all else is at 0 K. With the Fermi level less than 1.14 eV below the conduction-band bottom its energy is below zero, so it would form until it had pushed the Fermi level back.", "By this method, but for the move of the conduction-band bottom to HSE06's, the last electron at a charge of −4 is bound hardly more deeply, if at all, than one that traps itself in the perfect crystal, which gains 0.48 eV with its self-interaction avoided. So it may belong or pass to the host, and that charge may not be stable. Its structure at a charge of +2 and −4 isn't described here, and may differ by bonds that are broken or made. HSE06 often makes so wide a gap too narrow, by a few tenths of an eV or, in the widest, by over 2 eV, so levels may lie further from one edge or both than is given, and one just inside the true gap may be missed. The edges' error also passes into the formation energies of charged states, and of those with a shallow or localised carrier.", "At a charge of +3, some of the holes are in a bond between the host's own O atoms. In r²SCAN the lowest such bond that we found in the perfect crystal, calculated likewise, has its own level (+2/0) 0.20 eV above the valence-band top.", "The chemical potentials rest on energies at 0 K in r²SCAN, by our DFT code, of the elements, the host and any competing phases, each relaxed within its symmetry and searched for lower magnetic states in small cells. Those phases were picked from lists of known and predicted crystals by earlier calculations and learned potentials' estimates, so one may have been missed. Unmeasured cells that seem to be only the host with a little of the guest weren't counted."], "on HSE06": ["Our DFT code then relaxed the perfect cell and twelve of the defect's structures in HSE06, on the same lattice. The perfect cell's atoms moved by up to 0.02 Å, which gained 0.09 eV, and the defect's structures were given the same moves beforehand. The valence-band top and the gap of 4.20 eV are HSE06's by our DFT code for the crystal's own cell, whose atoms were relaxed likewise, but on a k-mesh and with its symmetry kept. That widened the gap by 0.03 eV.", "The study in r²SCAN has these doubts. At a charge of +4 the last hole lies on the host, is repelled by the defect, and is bound by less than the valence-band top moves from r²SCAN to HSE06, so that charge isn't counted. The closed shell at a charge of +2 came out unstable beside a stable open one, from whose structure it may not have been started. So a lower form or spin of it may have been missed, and its energy and levels aren't settled. At a charge of +3 a lower form was found that couldn't be counted, so its energy and levels aren't settled. Whether a charge more positive than +3 is stable isn't known, since that turns on an energy that this method can't give. But for a further hole, the hybrid started only from its structures, so a level beside a charge of +3 and +2 isn't settled here either.", "A carrier that is widely spread in r²SCAN isn't shown to be localised in the hybrid. In so small a cell such a hole's exchange with itself and the size correction tend to make its level too deep, and it may really be shallow. The levels beside a charge of +4 aren't settled.", "A charge of +4 isn't counted, since its last carriers may belong to the host, and stay near the defect only in so small a cell. But it may be a real state of the defect.", "At each structure's end our DFT code searched for a lower electronic state, with the net spin free. The atoms were held in that search, so it can miss a state that is lower only once they have moved. For the states that count it found none more than 0.03 eV lower.", "At a charge of +1 the defect was also relaxed from this hybrid's state at a charge of 0, with a further hole put on another O nearby, which gave no clearly lower state with that hole trapped.", "With r²SCAN, VASP also relaxed the states that are stable or nearly so in a larger supercell, of 96 atoms whose images lie 12.4 Å apart, and corrected them likewise. That changed their energies by −0.14 eV at +4, +0.10 eV at +3, +0.24 eV at +2, +0.14 eV at +1, +0.06 eV at 0, −0.01 eV at −1, −0.02 eV at −2, +0.24 eV at −3 and +1.10 eV at −4. HSE06 wasn't run in that cell, and its energies at those charges are given the same changes. A still larger cell might move a level by up to as much again, either way. Any other charge takes the change of the nearest one that was repeated.", "As the Fermi level rises through the gap, the defect's charge seems to go from +4 to +3, then +1, then 0, then −1, then −2, then −4. (+4/+3) isn't settled, and came out 0.34 eV above the valence-band top and 3.86 eV below the conduction-band bottom. (+3/+1) isn't settled, and came out 0.44 eV above the valence-band top and 3.76 eV below the conduction-band bottom. It takes more than one electron at once, but there the charge +2 lies 0.09 eV higher, so near that a negative U isn't shown. (+1/0) lies 0.56 eV above the valence-band top and 3.64 eV below the conduction-band bottom. (0/−1) lies 1.10 eV above the valence-band top and 3.10 eV below the conduction-band bottom. (−1/−2) lies 1.61 eV above the valence-band top and 2.58 eV below the conduction-band bottom. (−2/−4) lies 3.35 eV above the valence-band top and 0.85 eV below the conduction-band bottom. It takes more than one electron at once (negative U), and there the charge −3 lies 0.58 eV higher.", "Counting from the valence-band top, the study from r²SCAN's energies, in HSE06's gap of 4.17 eV on r²SCAN's structure, has (+4/+3) at 0.16 eV; (+3/+1) at 0.26 eV; (+1/0) at 0.90 eV; (0/−1) at 1.42 eV; (−1/−2) at 1.81 eV; (−2/−4) at 3.43 eV. Not all of that study's levels are settled.", "At a charge of 0, with two unpaired electrons and 89% of the atoms' spin on one Pt and two O, it has 4 O at 1.83 to 2.01 Å, where Te had 4 O at 1.87 to 2.12 Å, and lies 0.5 Å off the site. At a charge of +1, with one unpaired electron and 94% of the atoms' spin on one Pt and two O, it has 4 O at 1.78 to 2.00 Å, where Te had 4 O at 1.87 to 2.12 Å, and lies 0.4 Å off the site. At a charge of −1, with one unpaired electron and 57% of the atoms' spin on one Pt, it has 4 O at 1.95 to 2.02 Å, where Te had 4 O at 1.87 to 2.12 Å, and lies 0.4 Å off the site. At a charge of −2, it has 4 O at 2.02 Å, where Te had 4 O at 1.87 to 2.12 Å, and lies 0.6 Å off the site. At a charge of +3, with one unpaired electron and 93% of the atoms' spin on two O, it has 5 O at 1.89 to 2.26 Å, where Te had 4 O at 1.87 to 2.12 Å, and lies 0.9 Å off the site, and one O atom has moved 1.2 Å towards the defect's site, and two O have formed a bond of 1.27 Å.", "The defect's own relaxation in HSE06 gained 0.26 eV at +4, 0.12 eV at +3, 0.05 eV at +2, 0.10 eV at +1, 0.03 eV at 0, 0.04 eV at −1, 0.03 eV at −2, 0.02 eV at −3 and 0.05 eV at −4.", "At a charge of −1 the defect can capture an electron from the conduction-band bottom, which frees 2.58 eV. The atoms then move, by 4.3 amu^½ Å in mass-weighted distance, and give 1.24 eV to phonons, so the emission peaks at 1.34 eV. Of that relaxation, 0.45 eV is the correction for the cell's size, mostly for the ions' polarisation beyond it. The motion and its forces are only those within the cell. By the forces that set off that motion, the phonons' mean energy is 55 meV, and so the Huang–Rhys factor is 23. That makes the band 0.61 eV wide at half its height in the cold, and 0.69 eV at 300 K. The two states' parabolas cross 0.36 eV up, which is the classical barrier to capture without light. Any error in HSE06's gap passes into these energies. Stiff modes rule the phonons' mean energy, so the Huang–Rhys factor is a lower bound. This isn't the light of a transition within Pt's own d or f shells, which wasn't calculated. This hybrid's light, as it's calculated here, wasn't checked against measurement.", "At a charge of +4 at least one starting structure didn't settle, or moved atoms too far out for this cell, and is left out. Where Pt has a partly filled d or f shell, its levels are less sure, since its starting structures and spins come from semilocal functionals, and a hybrid too can misplace such a shell. At a charge of +3 the search's last stage found a form 0.3 eV lower in PBEsol. It isn't counted, since it moved atoms too far out for this cell, may have distorted the crystal as a whole, or didn't settle in r²SCAN, so such a state isn't ruled out, and the energy and levels at that charge may be off by as much. The search stops at a charge of −4, though the defect may have room for more electrons. So a level may be missing where the Fermi level is high.", "In the study in r²SCAN, but for the move of the conduction-band bottom to HSE06's, the last electron at a charge of −4 is bound hardly more deeply, if at all, than one that traps itself in the perfect crystal, which gains 0.48 eV with its self-interaction avoided. So it may belong or pass to the host, and that charge may not be stable. HSE06 often makes so wide a gap too narrow, by a few tenths of an eV or, in the widest, by over 2 eV, so levels may lie further from one edge or both than is given, and one just inside the true gap may be missed.", "The search can miss holes that are trapped on separate anions, and the hybrid was given a further start for them only where its notes say so, on one choice of atoms. So a state with several holes may lie lower than any here, by some tenths of an eV or more, which would move or add levels on the valence band's side.", "At a charge of +3, some of the holes are in a bond between the host's own O atoms. In HSE06 the lowest such bond that we found in the perfect crystal, calculated likewise, has its own level (+2/0) 0.18 eV above the valence-band top.", "A further hole began with its spin parallel to the others. "], "on DD-RSH-CAM": ["Our DFT code then relaxed the perfect cell and eleven of the defect's structures in DD-RSH-CAM, on the same lattice. The perfect cell's atoms moved by up to 0.05 Å, which gained 0.74 eV, and the defect's structures were given the same moves beforehand. The valence-band top and the gap of 4.97 eV are DD-RSH-CAM's by our DFT code for the crystal's own cell, whose atoms were relaxed likewise, but on a k-mesh and with its symmetry kept. That widened the gap by 0.08 eV. DD-RSH-CAM's share of exact exchange falls from 100% at short range to 20% at long range, which is the inverse of the crystal's electronic permittivity, and is half way between at 0.4 Å.", "The study in r²SCAN has these doubts. At a charge of +4 the last hole lies on the host, is repelled by the defect, and is bound by less than the valence-band top moves from r²SCAN to HSE06, so that charge isn't counted. The closed shell at a charge of +2 came out unstable beside a stable open one, from whose structure it may not have been started. So a lower form or spin of it may have been missed, and its energy and levels aren't settled. At a charge of +3 a lower form was found that couldn't be counted, so its energy and levels aren't settled. Whether a charge more positive than +3 is stable isn't known, since that turns on an energy that this method can't give. The hybrid started only from its structures, so a level beside a charge of +3 and +2 isn't settled here either.", "A charge of +4 isn't counted, since its last carriers may belong to the host, and stay near the defect only in so small a cell. But it may be a real state of the defect.", "At each structure's end our DFT code searched for a lower electronic state, with the net spin free. The atoms were held in that search, so it can miss a state that is lower only once they have moved. For the states that count it found none more than 0.03 eV lower.", "With r²SCAN, VASP also relaxed the states that are stable or nearly so in a larger supercell, of 96 atoms whose images lie 12.4 Å apart, and corrected them likewise. That changed their energies by −0.14 eV at +4, +0.10 eV at +3, +0.24 eV at +2, +0.14 eV at +1, +0.06 eV at 0, −0.01 eV at −1, −0.02 eV at −2, +0.24 eV at −3 and +1.10 eV at −4. DD-RSH-CAM wasn't run in that cell, and its energies at those charges are given the same changes. A still larger cell might move a level by up to as much again, either way. Any other charge takes the change of the nearest one that was repeated.", "As the Fermi level rises through the gap, the defect's charge seems to go from +4 to +3, then 0, then −1, then −2, then −4. (+4/+3) isn't settled, and came out 0.68 eV above the valence-band top and 4.29 eV below the conduction-band bottom. (+3/0) isn't settled, and came out 0.90 eV above the valence-band top and 4.07 eV below the conduction-band bottom. It takes more than one electron at once (negative U), and there the charge +2 lies 0.17 eV higher and +1 lies 0.11 eV higher. (0/−1) lies 1.29 eV above the valence-band top and 3.68 eV below the conduction-band bottom. (−1/−2) lies 1.97 eV above the valence-band top and 3.00 eV below the conduction-band bottom. (−2/−4) lies 3.74 eV above the valence-band top and 1.23 eV below the conduction-band bottom. It takes more than one electron at once (negative U), and there the charge −3 lies 0.46 eV higher.", "Counting from the valence-band top, the study from r²SCAN's energies, in HSE06's gap of 4.2 eV, has (+4/+3) at 0.16 eV; (+3/+1) at 0.26 eV; (+1/0) at 0.90 eV; (0/−1) at 1.42 eV; (−1/−2) at 1.81 eV; (−2/−4) at 3.43 eV. Not all of that study's levels are settled.", "At a charge of 0, with two unpaired electrons and 93% of the atoms' spin on one Pt and two O, it has 4 O at 1.81 to 2.01 Å, where Te had 4 O at 1.85 to 2.10 Å, and lies 0.5 Å off the site. At a charge of −1, with one unpaired electron and 58% of the atoms' spin on one Pt, it has 4 O at 1.94 to 2.00 Å, where Te had 4 O at 1.85 to 2.10 Å, and lies 0.4 Å off the site. At a charge of −2, it has 4 O at 2.02 Å, where Te had 4 O at 1.85 to 2.10 Å, and lies 0.6 Å off the site. At a charge of +3, with one unpaired electron and 91% of the atoms' spin on two O, it has 5 O at 1.88 to 2.25 Å, where Te had 4 O at 1.85 to 2.10 Å, and lies 0.9 Å off the site, and one O atom has moved 1.2 Å towards the defect's site, and two O have formed a bond of 1.25 Å. At a charge of +4, with two unpaired electrons and 62% of the atoms' spin on two O and one Te, it has 5 O at 1.88 to 2.22 Å, where Te had 4 O at 1.85 to 2.10 Å, and lies 0.9 Å off the site, and one O atom has moved 1.2 Å towards the defect's site, and two O have formed a bond of 1.25 Å.", "The defect's own relaxation in DD-RSH-CAM gained 0.52 eV at +4, 0.29 eV at +3, 0.15 eV at +2, 0.21 eV at +1, 0.05 eV at 0, 0.07 eV at −1, 0.07 eV at −2, 0.07 eV at −3 and 0.14 eV at −4.", "At a charge of −1 the defect can capture an electron from the conduction-band bottom, which frees 3.00 eV. The atoms then move, by 4.3 amu^½ Å in mass-weighted distance, and give 1.30 eV to phonons, so the emission peaks at 1.69 eV. Of that relaxation, 0.44 eV is the correction for the cell's size, mostly for the ions' polarisation beyond it. The motion and its forces are only those within the cell. By the forces that set off that motion, the phonons' mean energy is 58 meV, and so the Huang–Rhys factor is 22. That makes the band 0.65 eV wide at half its height in the cold, and 0.72 eV at 300 K. The two states' parabolas cross 0.55 eV up, which is the classical barrier to capture without light. Any error in DD-RSH-CAM's gap passes into these energies. Stiff modes rule the phonons' mean energy, so the Huang–Rhys factor is a lower bound. This isn't the light of a transition within Pt's own d or f shells, which wasn't calculated. This hybrid's light, as it's calculated here, wasn't checked against measurement.", "At a charge of +4 at least one starting structure didn't settle, or moved atoms too far out for this cell, and is left out. Where Pt has a partly filled d or f shell, its levels are less sure, since its starting structures and spins come from semilocal functionals, and a hybrid too can misplace such a shell. At a charge of +3 the search's last stage found a form 0.3 eV lower in PBEsol. It isn't counted, since it moved atoms too far out for this cell, may have distorted the crystal as a whole, or didn't settle in r²SCAN, so such a state isn't ruled out, and the energy and levels at that charge may be off by as much. The search stops at a charge of −4, though the defect may have room for more electrons. So a level may be missing where the Fermi level is high.", "In the study in r²SCAN, but for the move of the conduction-band bottom to HSE06's, the last electron at a charge of −4 is bound hardly more deeply, if at all, than one that traps itself in the perfect crystal, which gains 0.48 eV with its self-interaction avoided. So it may belong or pass to the host, and that charge may not be stable. In our tests on oxides of Zn, Cd or main-group metals, DD-RSH-CAM's gap was usually wider than the measured one, in nine of them by 0.7 eV on average. So this gap may be too wide, and levels may lie nearer one edge or both than is given.", "The search can miss holes that are trapped on separate anions, and the hybrid was given a further start for them only where its notes say so, on one choice of atoms. So a state with several holes may lie lower than any here, by some tenths of an eV or more, which would move or add levels on the valence band's side.", "At a charge of +3, some of the holes are in a bond between the host's own O atoms. In DD-RSH-CAM the lowest such bond that we found in the perfect crystal, calculated likewise, has its own level (+2/0) 0.56 eV above the valence-band top.", "No charge more positive than +4 was calculated, though it may reach one, so a level may be missing, and the formation energy too high."]}, "run_times": ["HSE06 single point, with a search for lower states, in our DFT code, 2 runs (48 atoms): 66 to 151 s each on 8 vCPUs (AMD EPYC).", "HSE06 relaxation, with a search for lower states, in our DFT code, 13 runs (48 atoms): 140 to 2,032 s each on 8 vCPUs (AMD EPYC, Intel Xeon).", "HSE06 band edges of the host in our DFT code (12 atoms): 13 s on 16 vCPUs (AMD EPYC).", "HSE06 relaxation of the host's own cell in our DFT code (12 atoms): 64 s on 8 vCPUs (Intel Xeon).", "HSE06 band edges of the host in our DFT code (12 atoms): 73 s on 8 vCPUs (Intel Xeon).", "DD-RSH-CAM single point, with a search for lower states, in our DFT code, 2 runs (48 atoms): 201 to 210 s each on 8 vCPUs (AMD EPYC, Intel Xeon).", "DD-RSH-CAM relaxation, with a search for lower states, in our DFT code, 13 runs (48 atoms): 189 to 5,493 s each on 8 vCPUs (AMD EPYC, Intel Xeon).", "DD-RSH-CAM band edges of the host in our DFT code (12 atoms): 32 s on 16 vCPUs (AMD EPYC).", "DD-RSH-CAM relaxation of the host's own cell in our DFT code (12 atoms): 380 s on 8 vCPUs (Intel Xeon).", "DD-RSH-CAM band edges of the host in our DFT code (12 atoms): 66 s on 8 vCPUs (AMD EPYC).", "HSE06 single point of a reference in our DFT code, 2 runs (1 to 3 atoms): 17 to 43 s each on 8 vCPUs (AMD EPYC).", "r²SCAN single point, with a search for lower states, in our DFT code, 8 runs (48 atoms): 31 to 198 s each on 8 vCPUs (AMD EPYC, Intel Xeon).", "r²SCAN single point of a reference in our DFT code, 2 runs (1 to 3 atoms): 3 to 20 s each on 8 vCPUs (AMD EPYC, Intel Xeon).", "G₀W₀ of the host in our DFT code (12 atoms): 11 s on 16 vCPUs (AMD EPYC).", "G₀W₀ of a doped supercell in our DFT code, 3 runs (48 atoms): 31 to 73 s each on 16 vCPUs (AMD EPYC, Intel Xeon)."]}